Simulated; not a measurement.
{"formula": "K2La2Ti3O10", "space_group": "I4/mmm", "property": "Seebeck coefficient against doping and temperature", "of": {"carriers": "electrons"}, "method": {"name": "Boltzmann equation at a constant relaxation time, on r²SCAN's bands with spin–orbit coupling", "program": "The DFT code and BoltzTraP2 26.3.1", "known_error": "In our only tests with gaps over 1 eV in r²SCAN, on three oxides and TiCoSb, whose gaps reach 2.2 eV, it fell short of all 14 measured coefficients, typically by a third. Our checks add no k-points between the lines that a note describes, so a value can occasionally be off by several times what they show, above all where many bands cross near an edge, as in a supercell."}, "notes": ["Each mass is that of one parabolic band with as many electrons and the same conductivity or Seebeck coefficient.", "While one sign of carrier conducts, the coefficient depends on how the relaxation time changes with energy, and not on its length. The second set of values has scattering in proportion to the density of states, which in doped crystals missed measurements by more, nearly always falling short, and sometimes had the wrong sign.", "Doping only moves the Fermi level in the static crystal's bands, which is crude at 10²¹ per cm³. Phonon drag and polarons are left out, and whether the crystal can be so doped or so heated isn't calculated.", "The remaining notes are on the crystal's structure and ground state.", "The gap in r²SCAN is typically 20 to 30% too narrow, by our tests."], "caution": "Some of these results are doubtful; see the notes after them.", "values": {"net_doping_per_cm3": [1e+18, 1e+19, 1e+20, 1e+21], "seebeck_coefficient_microvolt_per_K": {"300 K": [-470, -272, -85, -32], "600 K": [-531, -333, -138, -56], "900 K": [-571, -373, -180, -75]}, "seebeck_coefficient_with_scattering_by_density_of_states_microvolt_per_K": {"300 K": [-467, -269, -80, -3], "600 K": [-523, -325, -128, 11], "900 K": [-553, -354, -155, 4]}, "seebeck_coefficient_by_axis_microvolt_per_K": {"a": {"300 K": [-470, -272, -85, -32], "600 K": [-531, -333, -138, -56], "900 K": [-571, -373, -180, -75]}, "c": {"300 K": [null, null, null, null], "600 K": [null, null, null, null], "900 K": [null, null, null, null]}}, "conductivity_over_relaxation_time_1e18_per_ohm_m_s": {"300 K": [0.041, 0.41, 4.0, 28], "600 K": [0.04, 0.39, 3.8, 28], "900 K": [0.038, 0.38, 3.7, 28]}, "conductivity_over_relaxation_time_by_axis_1e18_per_ohm_m_s": {"a": {"300 K": [0.062, 0.62, 5.9, 43], "600 K": [0.059, 0.59, 5.7, 42], "900 K": [0.057, 0.57, 5.5, 42]}, "c": {"300 K": [null, null, null, null], "600 K": [null, null, null, null], "900 K": [null, null, null, null]}}, "fermi_level_above_the_conduction_band_bottom_eV": {"300 K": [-0.09, -0.03, 0.08, 0.48], "600 K": [-0.22, -0.09, 0.06, 0.47], "900 K": [-0.36, -0.18, 0.03, 0.46]}, "conductivity_mass_in_electron_masses": {"300 K": [0.68, 0.69, 0.71, 0.99], "600 K": [0.71, 0.72, 0.74, 1.0], "900 K": [0.75, 0.75, 0.77, 1.0]}, "seebeck_mass_in_electron_masses": {"300 K": [0.83, 0.81, 0.64, 1.1], "600 K": [0.67, 0.66, 0.59, 0.94], "900 K": [0.61, 0.61, 0.58, 0.86]}, "highest_power_factor_over_relaxation_time_1e10_W_per_m_K2_s": {"300 K": 3.9, "600 K": 8.8, "900 K": 16}, "doping_at_that_power_factor_per_cm3": {"300 K": 3e+19, "600 K": 1e+21, "900 K": 1e+21}, "seebeck_coefficient_at_that_power_factor_microvolt_per_K": {"300 K": -168, "600 K": -56, "900 K": -75}, "with_a_coefficient_of_at_least_100_microvolt_per_K": {"highest_power_factor_over_relaxation_time_1e10_W_per_m_K2_s": {"600 K": 7.6, "900 K": 12}, "doping_at_that_power_factor_per_cm3": {"600 K": 7e+19, "900 K": 1e+20}, "seebeck_coefficient_at_that_power_factor_microvolt_per_K": {"600 K": -170, "900 K": -159}}, "gap_of_these_bands_eV": 2.51}, "structure": {"cell": {"a": 3.881, "c": 29.713}, "sites": [["K", "4e", 0, 0, 0.2922], ["La", "4e", 0, 0, 0.4282], ["Ti", "2a", 0, 0, 0], ["Ti", "4e", 0, 0, 0.1408], ["O", "4c", 0, 0.5, 0], ["O", "4e", 0, 0, 0.0645], ["O", "4e", 0, 0, 0.1995], ["O", "8g", 0, 0.5, 0.1275]], "relaxed_in": "r²SCAN", "starting_structure": "a calculated one from the Materials Project"}, "ground_state": {"method": "r²SCAN", "program": "dft", "energy_above_hull_meV_per_atom": 0, "magnetic_order": "none"}, "notes_on_the_results": {"notes": ["The bands have a gap of 2.51 eV, against a gap of 2.51 eV without spin–orbit coupling. r²SCAN puts empty f bands too low and filled ones too high, so these results would be unreliable if the narrow f bands of La lay near a band edge, which this calculation doesn't tell.", "The sums count the calculated bands' states within 1.2 eV of the band edges, with BoltzTraP2's limit on the Fermi function's argument (fd._FD_XMAX) set to 60. For the second set, our script finds the mean squared velocity at each energy in bins of 0.005 meV, on up to eight randomly shifted k-meshes.", "BoltzTraP2 interpolated the bands from 496 k-points that symmetry leaves distinct, and misses further points near the edges by about 1 meV. The crystal's lattice planes lie up to 14.9 Å apart, so each k-point near a band edge was put on a line of 16 across the zone, at right angles to those planes. As a check, the sums were repeated with lines of half as many, and with a Fourier series that is smoother from one line to the next, each time with other random shifts. That changes the given tables of Seebeck coefficients and conductivities by 4% or less, with a coefficient's size taken as at least 86 μV/K and at most 500. Any that it changes by over 5%, or doesn't give, is null, as is an axis's coefficient wherever its conductivity is. So is any mass or power factor that rests on one, or itself changes by over 10%, or whose best doping isn't settled.", "The values without an axis are for grains of all orientations side by side. It can conduct under 5% as well along c as it does at best, so the coefficient there is of little use.", "The highest power factor is sought among the dopings of 10¹⁷ to 10²¹ per cm³ that give the coefficient the carriers' own sign, and leave the Fermi level within 0.5 eV of the gap. At 600 and 900 K it is still rising at one of those limits. At 600 and 900 K its coefficient is under 100 μV/K in size, so the carriers' own conduction of heat would leave a poor thermoelectric."]}, "run_times": {"this_property": ["r²SCAN+SOC single point with band energies, 3 runs (17 atoms, 49 k-points): from 15 s (bands at 30 k-points) to 29 s (bands at 105 k-points) on 16 vCPUs (AMD EPYC), summing to 62 s.", "r²SCAN+SOC single point with band energies, 2 runs (17 atoms, 49 k-points): 53 s (bands at 178 k-points) and 2.3 min (bands at 179 k-points) on 16 vCPUs (Intel Xeon).", "BoltzTraP2, band interpolation and Boltzmann transport, 3 runs (17 atoms, 17 bands): from 22 s (272 irreducible k-points) to 36 s (496 irreducible k-points) on 4 vCPUs (AMD EPYC), summing to 93 s.", "Together these used 73 vCPU-minutes."]}}